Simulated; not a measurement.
{"formula": "K6NbP4", "space_group": "P6_3mc", "property": "orbital make-up of the electronic states", "method": {"name": "r²SCAN+rVV10, with Löwdin's projections of the states", "program": "our DFT code", "known_error": "In our tests on 61 crystals, our DFT code and VASP agreed within 0.05 eV on a centre and 1 point on a share nine times in ten, but another choice of orbitals often changes a share by 10 to 60% of itself, and typically moves a centre by 0.1 eV, or by 0.3 for an early metal's d and 0.7 for a metal's p."}, "notes": ["Our DFT code projects the states on free atoms' orbitals, made orthogonal by Löwdin's method, and our own script averages over energy, so counts and shares are approximate.", "A shell's centre is the mean energy of the middle 80% of its filled states, over all its element's atoms, and its marks are the means around their 10% and 90% points. Its count includes its share of the bonds, so a formally empty shell has one too.", "Energies are from the Fermi level, and states are counted down to −17 eV. A shell may have gaps between its marks, so its centre is a mean and needn't be a level. Weight in a distant band can pull a mark far out, and the centre too.", "Densities of states are of both spins, and are converged to about 5%, except beside narrow peaks and in dips. Those at the Fermi level are averaged over about 0.1 eV, so beside a steep edge they take in its tail.", "The empty d shell of K isn't projected on, though those of Ca, Sr and Ba are. So the other atoms' figures take in part of that weight, and can read up to about a fifth higher than they would beside one of those three.", "The rest of the states lies in shells that aren't named, such as most elements' outer s, or in no orbital, as between the atoms. Most metals' empty p shells aren't projected on, so their neighbours' counts and shares take in part of that weight.", "The remaining notes are on the crystal's structure and ground state.", "r²SCAN+rVV10 can give a metal moments that are too large, or that the real one lacks, and can choose the wrong order."], "values": {"filled_shells": {"K 3p": {"electrons_per_atom": 6.0, "centre_eV": -14.27, "lower_mark_eV": -14.5, "upper_mark_eV": -14.0}, "Nb 4d": {"electrons_per_atom": 4.1, "centre_eV": null, "lower_mark_eV": null, "upper_mark_eV": -1.5}, "P 3p": {"electrons_per_atom": 4.3, "centre_eV": -1.21, "lower_mark_eV": -2.0, "upper_mark_eV": -0.2}}, "states_at_the_fermi_level_per_eV_per_atom": 0.9, "mean_states_per_eV_per_atom_in_ranges_from_the_fermi_level": {"−1.5 to 0 eV": 0.67, "−0.3 to 0 eV": 0.76, "0 to 0.3 eV": 0.29, "0 to 1.5 eV": 0.066}, "shares_at_the_fermi_level_percent": {"P 3p": 93, "the rest": 7}, "states_at_the_fermi_level_per_eV_per_atom_of_its_element": {"Nb 4d": 0.028, "P 3p": 2.31}}, "structure": {"cell": {"a": 10.13, "c": 7.939}, "sites": [["K", "6c", 0.1444, 0.8556, 0], ["K", "6c", 0.4685, 0.5315, 0.3132], ["Nb", "2b", "1/3", "2/3", 0.7031], ["P", "2b", "1/3", "2/3", 0.0031], ["P", "6c", 0.2026, 0.7974, 0.6113]], "relaxed_in": "r²SCAN+rVV10", "starting_structure": "a calculated one from the Alexandria database"}, "ground_state": {"method": "r²SCAN+rVV10", "program": "our DFT code", "energy_above_hull_meV_per_atom": 38, "magnetic_order": "ferromagnetic"}, "notes_on_the_results": {"notes": ["Part of Nb 4d lies far down, among the s bands, which pull its lower mark down to −5.8 eV, and can pull its centre too, which comes out at −1.89 eV, so neither is given as a value.", "Within 1.5 eV of the Fermi level the density of states, per eV and atom and averaged over about 0.1 eV, is highest (1.34) at −1.10 eV. It stays above half of that from −1.28 to −0.88 eV. Unaveraged, it is under 0.002, as in a gap or a very light band, from about +0.13 to +1.43 eV.", "The remaining notes are on the crystal's structure and ground state.", "The ground state's Fermi level lies less than 0.1 eV below a gap of about 1.4 eV, with 2 holes between them for every 22 atoms."]}, "run_times": {"this_property": ["Our DFT code, r²SCAN+rVV10 single point with density of states (22 atoms, 80 k-points, 576-point k-mesh for the density of states, spin-polarised): 6.5 min on 16 vCPUs (Intel Xeon)."]}}